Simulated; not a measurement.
{"formula": "NdTe2", "space_group": "P4/nmm", "property": "relaxed structure and ground state", "method": {"name": "BLYP", "program": "our DFT code", "in_general": "The crystal is relaxed with density functional theory in our DFT code, a plane-wave PAW code, using BLYP, a GGA functional, with spin. DFT starts from a learned potential's guess (PET-MAD or PET-OMat) where that lies near the starting structure, and from the starting structure too where the guess goes far. A few collinear magnetic orders are tried wherever a moment survives, and the relaxation keeps the starting symmetry unless such an order lowers it. All this is at 0 K, for perfectly ordered crystals, without zero-point energy, spin–orbit coupling, a Hubbard U or long-range dispersion forces.", "caveats": ["Holding 4f in the core can leave false steps in formation energy against La and Lu, which keep it in the valence. We haven't measured them in BLYP. A frozen 4f shell overstates the lanthanides' contraction. In our r²SCAN tests against measured cells, insulators' volumes were typically 2% too large with Pr or Nd and 1 to 2% too small with Dy to Tm, against 0.5% too large with Y, La or Lu.", "Our PAW files hold the 4f electrons of Nd in the core, as those of a trivalent ion, so its 4f moments and levels are left out unless a method treats that shell by name."]}, "notes": ["Nd is calculated as trivalent, with its 4f electrons held in the core, so their moment and levels are left out. Its PAW file is pslibrary's, regenerated by Quantum ESPRESSO 7.5's atomic code with an added f projector that was set by agreement with VASP.", "Holding 4f in the core can leave false steps in formation energy against La and Lu, which keep it in the valence. We haven't measured them in BLYP. A frozen 4f shell overstates the lanthanides' contraction. In our r²SCAN tests against measured cells, insulators' volumes were typically 2% too large with Pr or Nd and 1 to 2% too small with Dy to Tm, against 0.5% too large with Y, La or Lu."], "structure": {"origin_choice": 2, "cell": {"a": 4.629, "c": 9.36}, "sites": [["Nd", "2c", 0.25, 0.25, 0.2724], ["Te", "2a", 0.75, 0.25, 0], ["Te", "2c", 0.25, 0.25, 0.6289]], "relaxed_in": "BLYP", "starting_structure": "a calculated one from the Materials Project", "before_relaxation": {"space_group": "P4/nmm", "origin_choice": 2, "cell": {"a": 4.514, "c": 9.171}, "sites": [["Nd", "2c", 0.25, 0.25, 0.2721], ["Te", "2a", 0.75, 0.25, 0], ["Te", "2c", 0.25, 0.25, 0.6297]]}}, "values": {"volume_Å3_per_atom": 33.43, "density_g_per_cm3": 6.61, "formation_energy_eV_per_atom": -1.211, "band_gap_eV": 0.0, "magnetic_order_without_4f_moments": "none"}, "notes_on_the_results": {"notes": ["Relaxed NdTe₂: space group P4/nmm, 6 atoms in the primitive cell, 33.43 Å³ per atom, 6.61 g/cm³", "Neighbours: Nd has 9 Te (1 at 3.34, 4 at 3.40 and 4 at 3.44 Å). Te1 has 4 Te at 3.27 Å and 4 Nd at 3.44 Å. Te2 has 5 Nd (1 at 3.34 and 4 at 3.40 Å).", "Formation energy: −1.211 eV per atom, from double hcp Nd (space group P6_3/mmc) and trigonal Te (space group P3_121).", "Magnetism: no moments. No lower state came from starting with parallel spins. Nd's 4f moment is left out, since its 4f electrons are held in the core.", "Band gap (BLYP): none, so it is a metal. The density of states at the Fermi level, averaged over about 0.1 eV, is 0.20 per eV per atom."]}, "run_times": {"this_calculation": ["The learned potential PET-OMat, first guess at the structure, which DFT may not use (6 atoms): 10 s on 4 vCPUs (AMD EPYC).", "Our DFT code, BLYP single point, 5 runs (6 atoms): from 3 s (192 k-points, light settings) to 9 s (192 k-points, spin-polarised, light settings) on 4 vCPUs (AMD EPYC), summing to 30 s.", "Our DFT code, BLYP relaxation, 2 runs (6 atoms): 20 s (196 k-points, 5 steps) and 21 s (432 k-points, 4 steps) on 4 vCPUs (AMD EPYC).", "Our DFT code, BLYP single point with band energies (6 atoms, 216 k-points, bands at 121 k-points): 11 s on 4 vCPUs (AMD EPYC).", "Together these used 6.1 vCPU-minutes."]}}